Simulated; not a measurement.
{"formula": "PtTe2", "space_group": "Pnma", "property": "Bader charges", "method": {"name": "r²SCAN+rVV10, with Bader's analysis of the density", "program": "our DFT code", "known_error": "In our tests on over 100 crystals, our DFT code's and VASP's mean charges of an element differed by 0.01 e in the median, and by about 0.3 e at most, in perchlorates, where our DFT code's match a calculation with all the electrons."}, "notes": ["Sites are numbered by element in the order of the structure's list, and are given only where an element's atoms differ by 0.05 e or more.", "A Bader charge is not an oxidation state: in a salt it's usually smaller, and in an alloy it also counts how the atoms share the space.", "Our own script averages the atoms' charges, and gives any maximum of the density on a bond between two like atoms of a non-metal or metalloid to those atoms.", "Electrons between the atoms, as in an electride, count as an atom's unless the density has a maximum there.", "The values leave out spin–orbit coupling."], "values": {"mean_charges_e": {"Pt": -0.46, "Te": 0.23}, "charges_of_unlike_sites_e": {"Te1": 0.16, "Te2": 0.3}, "mean_basin_volumes_Å3": {"Pt": 21.3, "Te": 27.0}}, "structure": {"cell": {"a": 13.92, "b": 4.047, "c": 5.352}, "sites": [["Pt", "4c", 0.1274, 0.25, 0.0046], ["Te", "4c", 0.3056, 0.25, 0.2225], ["Te", "4c", 0.4563, 0.25, 0.7554]], "relaxed_in": "r²SCAN+rVV10", "starting_structure": "a calculated one from the Alexandria database"}, "ground_state": {"method": "r²SCAN+rVV10", "program": "our DFT code", "energy_above_hull_meV_per_atom": 66, "magnetic_order": "none"}, "notes_on_the_results": {"notes": ["The remaining notes are on the crystal's structure and ground state.", "The crystal lies 66 meV per atom above another structure of this formula, a measured one (COD 1537197) in space group P-3m1."]}, "run_times": {"this_property": ["Our DFT code, r²SCAN+rVV10 single point with Bader charges (12 atoms, 288 k-points): 14 s on 16 vCPUs (AMD EPYC)."]}}